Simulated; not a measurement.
{"formula": "PbHfO3", "space_group": "Pbam", "property": "the elastic constants, and the bulk, shear and Young's moduli", "method": {"name": "small strains, starting from the crystal as relaxed in SCAN", "program": "VASP 6.6.1", "run_in": "SCAN", "as_run": ["VASP strained the relaxed crystal, in SCAN."], "in_general": "The cell is strained slightly along each independent direction, its atoms are relaxed, and the elastic constants are read from the stresses, in the ground state's own method and magnetic order. The moduli are Hill's means for a dense polycrystal at 0 K. They say how a perfect crystal gives at first, and nothing of when it yields or breaks. Our DFT code, VASP or ABINIT gives the forces and stresses, and our own scripts fit the constants to them. Outside our DFT code they also relax the atoms, and they correct VASP's stress for its cutoff."}, "notes": ["VASP strained the relaxed crystal, in SCAN."], "caution": "Some of these results are doubtful; see the notes after them.", "values": {"bulk_modulus_in_GPa": null, "shear_modulus_in_GPa": null, "Young's_modulus_in_GPa": null}, "structure": {"cell": {"a": 5.844, "b": 11.693, "c": 8.162}, "sites": [["Pb", "4g", 0.2111, 0.1296, 0], ["Pb", "4h", 0.203, 0.1249, 0.5], ["Hf", "8i", 0.2429, 0.3761, 0.25], ["O", "4e", 0, 0, 0.2925], ["O", "4f", 0, 0.5, 0.2678], ["O", "4g", 0.2048, 0.9026, 0], ["O", "4h", 0.2288, 0.8456, 0.5], ["O", "8i", 0.0267, 0.2405, 0.2212]], "relaxed_in": "SCAN", "starting_structure": "a measured one from the Crystallography Open Database"}, "notes_on_the_results": {"notes": ["Stiffness: no reliable result. Two cells with opposite strains lie on average 0.11 meV per atom lower than they would if their stress were linear in the strain, so the stresses give no reliable elastic constants. That happens where the atoms are about to shift off their places, and any strain of that kind tips them.", "A linear fit to the stresses all the same gives, in GPa, C₁₁ = 225, C₁₂ = 101, C₁₃ = 71.6, C₂₂ = 292, C₂₃ = 103, C₃₃ = 280, C₄₄ = 76.8, C₅₅ = 74.6, C₆₆ = 91.4 (atoms relaxed under strains of about 1%, x along a and y in the plane of a and b). Hill's mean of those gives a bulk modulus of 148 GPa and a shear modulus of 82.7 GPa. These numbers may be far off, and don't count as results."]}, "run_times": {"this_calculation": ["The learned potential PET-OMat, finite-difference Hessian to precondition DFT's relaxation, 7 runs (40 atoms): 12 to 19 s each on 4 vCPUs (Intel Xeon), summing to 1.9 min.", "VASP, SCAN relaxation in a fixed cell for the elastic constants, 6 runs (40 atoms, 36 k-points): from 43 min (10 steps) to 2.1 h (16 steps) on 32 vCPUs, summing to 8.0 h.", "VASP, SCAN relaxation in a fixed cell for the elastic constants (40 atoms, 36 k-points, 7 steps): 48 min on 16 vCPUs (AMD EPYC).", "Together these used 269 vCPU-hours."]}}